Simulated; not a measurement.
{"formula": "BaCu3Zn2", "space_group": "P6/mmm", "property": "optical response and colour of a metal", "method": {"name": "r²SCAN", "program": "dft", "known_error": "In our tests on 21 metals, its reflectance near 633 nm missed the measured one by 4 percentage points in the median, but by 19 to 28 in copper, TiN and AuAl₂, and in an earlier test by 38 in VN."}, "notes": ["The spectrum is that of independent particles, without local fields or spin–orbit coupling. The free electrons' damping isn't calculated, but taken as 0.1 eV. The transitions between bands are smeared by 0.1 eV, and their lifetimes, which would smooth peaks and dips, are left out.", "A reflectance is a flat surface's at normal incidence, and the colour is that of its mirror reflection in daylight. They and ε are means over polarisations. The film is free-standing and has that mean ε, and the sunlight is AM1.5G. The sphere is far smaller than the wavelength, and a value for a range is a mean over photon energy. The dip is the lowest clear local minimum from 390 to 750 nm, and its place is only rough.", "r²SCAN puts the filled d bands of Cu too high, so any transitions from them begin too low, in a true metal by some tenths of an eV.", "The lowest plasmon is taken as the first energy at which ε₁ rises through zero with an ε₂ under 2, or under 5 if that zero is sharp. The strongest peak of energy loss can lie far higher. Over 8 eV ε₁ often grazes zero, so the plasmon can be many eV wide, and another zero could have counted. Its energy hasn't been tested against measurement."], "values": {"unscreened_plasma_energy_of_free_electrons_eV": 5.88, "least_unscreened_plasma_energy_over_polarisations_eV": 4.65, "polarisation_of_plasmon_and_onset": "along c", "lowest_plasmon_eV": 9.67, "interband_onset_eV": null, "reflectance_percent": {"450 nm": 46, "550 nm": 70, "633 nm": 77, "650 nm": 78}, "permittivity_at_633_nm": {"ε1": -13, "ε2": 9.0}, "dip_in_reflectance": {"wavelength_nm": 480, "reflectance_percent": 42}, "interband_ε2": {"0.5 eV": 45, "0.75 eV": 35, "1 eV": 36, "1.25 eV": 29, "1.5 eV": 21, "2 eV": 8.1, "3 eV": 9.0, "5 eV": 4.0}, "plasmonic_quality_−ε1/ε2_at_633_nm": 1.5, "colour_CIELAB": {"L*": 86, "a*": 3, "b*": 20, "C*": 20}, "sunlight_absorbed_by_an_opaque_piece_percent": 29, "daylight_through_a_10_nm_film_percent": 46, "width_of_hyperbolic_range_eV": 0.0, "absorption_of_a_small_sphere_in_water_um2_per_um3": {"400 to 700 nm": 27, "700 to 1350 nm": 3.0}, "mean_interband_ε2_from_800_to_2500_nm": 33}, "structure": {"cell": {"a": 5.629, "c": 3.902}, "sites": [["Ba", "1a", 0, 0, 0], ["Cu", "3g", 0.5, 0, 0.5], ["Zn", "2c", "1/3", "2/3", 0]], "relaxed_in": "r²SCAN", "starting_structure": "a calculated one from the Alexandria database"}, "ground_state": {"method": "r²SCAN", "program": "dft", "energy_above_hull_meV_per_atom": 80, "magnetic_order": "none"}, "notes_on_the_results": {"notes": ["The free electrons' plasma energy is 5.88 eV (4.7 across c and 7.8 along c). The plasmon is given for light polarised along c, where the crystal conducts best. That polarisation's ε₁ first rises through zero at 3.58 eV, but with an ε₂ of 5.9 that is too damped to count as a plasmon. The lowest zero that is sharp, or has little loss, is the plasmon at 9.67 eV.", "Up to 8 eV, the mean ε₂ of the transitions between bands has a local peak of 10 at 2.8 eV. For light polarised along c, the ε₂ of the transitions between bands is already over 1 at 0.3 eV, the lowest energy that is looked at, so no onset is given. A clear window, in which it stays under 1 just above the plasmon, is looked for only where the plasmon lies under 5 eV.", "At 633 nm, by axis, ε is −12 + 11i across c and −15 + 4.2i along c. Depending on the polarisation, it reflects 71% across c and 88% along c, a contrast of 17 points.", "Between 0.5 and 5 eV, a small sphere of it in water absorbs with its most prominent peak at 2.47 eV, where its cross-section for each volume is 48 μm² per μm³ and ε is −4.7 + 3.2i for the polarisation that absorbs most. By 5 eV that cross-section has risen further, to 122. The sphere's plasmon needs ε₁ near −3.5 and a small ε₂.", "From 2.55 eV to 2.79 eV, ε₁ is negative for one polarisation and positive for another, and that is the widest of several such stretches. But to count as hyperbolic it has to be larger in size than ε₂ in both, and no such range is 0.05 eV wide. Within that stretch it comes nearest at 2.64 eV, where ε is 0.92 + 9.5i across c and −3.2 + 6.1i along c.", "The remaining notes are on the crystal's structure and ground state.", "Another structure of this formula, one from Alexandria in space group Cmcm, lies 76 meV per atom below the crystal."]}, "run_times": {"this_property": ["r²SCAN single point with independent-particle optics (6 atoms, 704 k-points, 85 bands, k·p interpolation between the k-points): 71 s on 4 vCPUs (Intel Xeon)."]}}